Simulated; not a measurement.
{"formula": "CsCaICl2", "space_group": "P4/mmm", "property": "refractive index and optical absorption", "method": {"name": "r²SCAN+rVV10 by independent particles, moved to HSE06's gap, without excitons, local fields, phonons or spin–orbit coupling", "program": "dft", "known_error": "In our tests on 54 crystals with direct gaps over 1.2 eV, it missed the refractive index measured below the gap by 3% on average, while Abbe numbers were about a quarter too high, and absorption near the edge was often only half the measured."}, "notes": ["The onsets rest on HSE06's gap, which is too narrow in such halides, and leave out excitons, which lower a real edge and so take back part of that error. In our tests on five, that gap lay from 1.5 eV under the measured edge of absorption to 0.3 above it.", "The remaining notes are on the crystal's structure and ground state.", "The gap of a halide in r²SCAN+rVV10 is typically 25 to 35% too narrow, by our tests.", "With spin–orbit coupling a gap in r²SCAN+rVV10 is usually too narrow, so it needn't be nearer the real one than the gap without."], "caution": "Some of these results are doubtful; see the notes after them.", "structure": {"cell": {"a": 5.407, "c": 6.138}, "sites": [["Cs", "1a", 0, 0, 0], ["Ca", "1d", 0.5, 0.5, 0.5], ["I", "1c", 0.5, 0.5, 0], ["Cl", "2e", 0, 0.5, 0.5]], "relaxed_in": "r²SCAN+rVV10", "starting_structure": "a calculated one from the Alexandria database"}, "values": {"refractive_index_at_long_wavelengths": 1.73, "electronic_permittivity": 2.98, "refractive_index_at_589_nm": 1.76, "refractive_index_at_589_nm_by_polarisation": {"across c": 1.75, "along c": 1.77}, "birefringence_at_long_wavelengths": 0.022, "birefringence_at_589_nm": 0.026, "abbe_number": 36, "onset_of_direct_absorption_at_1_per_μm_eV": 6.03, "onset_above_band_gap_eV": 0.18, "onset_of_direct_absorption_at_10_per_μm_eV": 6.3, "direct_absorption_at_589_nm_per_μm": 0, "efficiency_of_an_ideal_solar_cell_0.5_μm_thick_by_direct_absorption_percent": 0.0}, "ground_state": {"method": "r²SCAN+rVV10", "program": "dft", "energy_above_hull_meV_per_atom": 43, "magnetic_order": "none"}, "notes_on_the_results": {"notes": ["Every transition is moved up by 0.70 eV, which makes the least direct gap 6.02 eV, as in HSE06. The band gap in HSE06 is 5.86 eV, and without phonons nothing is absorbed between the two.", "The transition across r²SCAN+rVV10's least direct gap, at Γ, is allowed: its Kane energy 2|p|²/m is 1.64 eV, as a mean over polarisations (0.00 across c and 4.9 along c). Several states lie at each end, and the Kane energy is summed over those at one end. Another strong transition lies only 0.03 eV higher, and isn't counted.", "The polarisations' onsets lie close together: their spread, from where one reaches 1 per μm to where all do, is 0.05 eV.", "Up to 13 eV, the mean ε₂, smoothed by 0.1 eV, has peaks of 5.1 at 7.3 eV and 4.2 at 8.7 eV.", "Spin–orbit coupling, which is left out, narrows the least direct gap by 0.33 eV, and may move the onsets by as much."]}, "run_times": {"this_property": ["HSE06 single point (5 atoms, 32 k-points): 3 s on 16 vCPUs (AMD EPYC).", "r²SCAN+rVV10 single point with independent-particle optics (5 atoms, 5×5×5 k-mesh, 62 bands, k·p interpolation between the k-points): 48 s on 4 vCPUs (Intel Xeon).", "r²SCAN+rVV10 single point with independent-particle optics (5 atoms, 5×5×5 k-mesh, 1 k-point for the optics, 22 empty bands): 12 s on 4 vCPUs (Intel Xeon).", "Together these used 4.8 vCPU-minutes."]}}